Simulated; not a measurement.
{"formula": "Ba2Mg3Pt2", "space_group": "C2/m", "property": "plasma frequency and Fermi velocity", "method": {"name": "r²SCAN", "program": "The DFT code and BoltzTraP2 26.3.1", "known_error": "In our tests on 28 metals, its plasma frequencies missed the measured ones by 13% in the median and were mostly too high, most of all in the magnets Fe and FeSn, at 1.7 and 2.6 times the measured."}, "notes": ["BoltzTraP2 interpolated the bands from 853 irreducible k-points. The sums over the Fermi surface are at 300 K, without spin–orbit coupling. The plasma frequency is Drude's, unscreened. All electrons are taken to have one mean free path λ, which isn't calculated. Correlations that make electrons heavier are left out."], "values": {"plasma_frequency_eV": 3.16, "rms_fermi_velocity_1e5_m_per_s": 4.74, "resistivity_times_mean_free_path_1e-16_ohm_m2": 25.1, "lowest_plasma_frequency_eV": 2.66, "highest_plasma_frequency_eV": 3.51, "resistivity_times_mean_free_path_along_best_axis_1e-16_ohm_m2": 22.2, "resistivity_times_mean_free_path_along_worst_axis_1e-16_ohm_m2": 33.2}, "structure": {"cell": {"a": 11.782, "b": 4.367, "c": 8.169, "beta": 117.61}, "sites": [["Ba", "4i", 0.3613, 0, 0.2252], ["Mg", "2a", 0, 0, 0], ["Mg", "4i", 0.1547, 0, 0.427], ["Pt", "4i", 0.3617, 0, 0.7837]], "relaxed_in": "r²SCAN", "starting_structure": "a calculated one from the Alexandria database"}, "ground_state": {"method": "r²SCAN", "program": "dft", "energy_above_hull_meV_per_atom": 43, "magnetic_order": "none"}, "notes_on_the_results": {"notes": ["The plasma frequency is 3.51 eV along b, 3.24 at 8° from [101] and 2.66 at 15° from [10−1], with a root mean square of 3.16. On their own k-mesh, these sums have 0.45 states per eV and atom at the Fermi level.", "The resistivity times λ is 22.2 × 10⁻¹⁶ Ω m² at 17° from the normal to the bc plane, 22.4 along b and 33.2 at 17° from c, with a harmonic mean of 25.1."]}, "run_times": {"this_property": ["r²SCAN single point with band energies, 5 runs (7 atoms, 240 k-points): from 8 s (bands at 124 k-points) to 19 s (bands at 853 k-points) on 16 vCPUs (AMD EPYC), summing to 67 s.", "BoltzTraP2, band interpolation and Boltzmann transport, 3 runs (7 atoms, 4 bands): from 3 s (124 irreducible k-points) to 5 s (853 irreducible k-points) on 4 vCPUs (Intel Xeon), summing to 12 s.", "Together these used 19 vCPU-minutes."]}}